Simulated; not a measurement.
{"formula": "ZnMoO4", "space_group": "P2/c", "property": "electronic permittivity and Born charges", "method": {"name": "HSE06 perturbation theory, with the ions held, on the structure from r²SCAN", "program": "dft", "known_error": "In our tests of HSE06 on 19 crystals without moments, the electronic permittivity was typically 2% from the measured one, and at worst 35% too low."}, "notes": ["The indices and the reflectance, at normal incidence, hold well below the gap and above the vibrations, and the polarisability is by Clausius and Mossotti's relation. A single permittivity is a mean over directions, and the single index and the reflectance follow from the mean electronic permittivity. The principal indices are listed lowest first, and the birefringence is their spread.", "Tensors have x along a and y in the plane of a and b, and a Born tensor is that of the atom at its site's listed position, with a row for each direction of the field. An element's sites are numbered in the structure's order.", "The structure's stability wasn't tested in HSE06.", "The remaining notes are on the crystal's structure and ground state.", "The gap in r²SCAN is typically 20 to 30% too narrow, by our tests."], "values": {"electronic_permittivity": 4.94, "refractive_index": 2.22, "principal_refractive_indices": [2.14, 2.182, 2.339], "birefringence": 0.199, "reflectance_below_the_gap": 0.144, "electronic_polarisability_Å3_per_formula_unit": 8.86, "electronic_permittivity_tensor": [[4.76, 0, 0.04], [0, 4.58, 0], [0.04, 0, 5.47]], "born_charges_e": [{"site": "Zn", "mean": 2.94, "tensor": [[3.52, 0, 0.09], [0, 2.56, 0], [-0.03, 0, 2.73]]}, {"site": "Mo", "mean": 6.13, "tensor": [[5.13, 0, 0.07], [0, 5.64, 0], [0.18, 0, 7.63]]}, {"site": "O1", "mean": -2.19, "tensor": [[-2.46, -1.22, -0.91], [-1.39, -2.24, -0.78], [-1.07, -0.61, -1.88]]}, {"site": "O2", "mean": -2.34, "tensor": [[-1.87, -0.25, 0.83], [-0.15, -1.86, -0.8], [1.0, -0.95, -3.3]]}]}, "structure": {"cell": {"a": 4.677, "b": 5.742, "c": 4.869, "beta": 90.13}, "sites": [["Zn", "2e", 0, 0.1873, 0.25], ["Mo", "2f", 0.5, 0.6898, 0.25], ["O", "4g", 0.2444, 0.1232, 0.5942], ["O", "4g", 0.2825, 0.3946, 0.0598]], "relaxed_in": "r²SCAN", "starting_structure": "a calculated one from the Materials Project"}, "ground_state": {"method": "r²SCAN", "program": "dft", "energy_above_hull_meV_per_atom": 0, "magnetic_order": "none"}, "run_times": {"this_property": ["HSE06 single point (12 atoms, 36 k-points): 18 s on 16 vCPUs (AMD EPYC).", "HSE06 DFPT permittivity and Born charges with their ground state (12 atoms, 36 k-points): 1.9 min on 16 vCPUs (AMD EPYC).", "Together these used 34 vCPU-minutes."]}}